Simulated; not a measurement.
{"material": "amorphous Si₂Y₂O₇ on 4H-SiC", "family": "amorphous insulators on GaN and silicon carbide", "design": {"channel": "4H-SiC", "host": "Y", "guest": "Si", "share": 0.5, "nitrogen": 0}, "what": "one cell of amorphous Si₂Y₂O₇", "formula": "Y20O70Si20", "method": "Quenched from the melt with the learned potential PET-MAD, which also gave the vibrations, and relaxed with its cell in r²SCAN (our DFT code). The gap with vibrations is from one snapshot, so its difference from the gap at rest is noisy. A gap is at Γ. It passes over one filled level for every 20 anions, and up to as many empty ones that are spread over fewer than ten atoms. The optical permittivity is from r²SCAN in VASP.", "check_against_measurements": {"summary": "Barriers for holes were compared with 18 photoemission values from three groups, mostly of simple oxides on GaN. A change of insulator within one group's values was 0.63 eV off, against 1.03 eV for predicting no change, but among the metal oxides alone it was hardly better than predicting no change. Barriers for electrons failed the same check (1.6 eV off, no better than no change), and oxynitrides, the interface's own dipole and the other properties are unchecked.", "properties": {"barrier for holes": {"bar": "missed, with an error in a change of 0.63 eV, where 0.5 was allowed and predicting no change gives 1.03", "least_change_taken_as_resolved": "0.65 eV"}}, "failed": {"barrier for electrons": "an error in a change of 1.63 eV, against a bar of 0.50 and 1.60 for predicting no change"}}, "known_limit": "Against 12 measured cases on GaN and SiC, ten of this method's conduction edges were within about 0.8 eV, as often high as low. MgO's was about 3 eV too low, and that of an oxide of Al and Ti 1.5 eV too high. So a change in the barrier for electrons between insulators was no better than predicting none.", "caveats": ["By our own rule, a cell is partly crystallised if its cations' strongest Bragg peak is over half a perfect crystal's. Glassy ones have 0.15 to 0.4 of it, and some lie between.", "The hybrid's gaps of these glasses can miss those of real films by about 2 eV either way. Silica's is 9.9 eV against a measured 8.9 (Afanas'ev and Stesmans, 2000), and MgO's barriers on GaN are 2.3 eV for holes and 0.1 for electrons, against a measured 1.2 and 2.8 (Supardan and colleagues, 2019)."], "quench_ps": 13.8, "partly_crystallised": false, "density_g_cm3": 3.679, "optical_permittivity_zz": 2.918, "gap_ev": {"r2scan": 5.022, "hse06": 6.106, "dielectric_dependent_pbe0": 7.747, "dielectric_dependent_pbe0_with_vibrations": 7.405}, "cations": {"Si": {"anions_around": 4.0, "median_bond_angstrom": 1.628}, "Y": {"anions_around": 6.4, "median_bond_angstrom": 2.303}}, "largest_force_left_ev_angstrom": 0.046, "structure_from_learned_potential": {"lattice_angstrom": [[11.641, 0.0, 0.0], [0.0, 11.641, 0.0], [0.0, 0.0, 11.641]], "sites_fractional": [["Y", 0.6011, 0.2966, 0.5007], ["O", 0.8774, 0.1366, 0.1923], ["O", 0.5028, 0.2643, 0.3336], ["Y", 0.7511, 0.7146, 0.7845], ["Si", 0.8671, 0.095, 0.0571], ["Y", 0.7466, 0.4939, 0.2969], ["O", 0.8932, 0.4196, 0.1301], ["Si", 0.9959, 0.5128, 0.1202], ["Si", 0.2168, 0.2668, 0.3042], ["O", 0.8887, 0.4359, 0.41], ["Si", 0.5332, 0.6119, 0.1696], ["O", 0.2094, 0.2244, 0.1653], ["O", 0.4806, 0.1831, 0.7241], ["Si", 0.096, 0.9488, 0.008], ["Si", 0.0679, 0.291, 0.681], ["Si", 0.4438, 0.0853, 0.6294], ["O", 0.7423, 0.0294, 0.0554], ["O", 0.9927, 0.3685, 0.5929], ["Si", 0.5175, 0.8882, 0.8003], ["O", 0.2445, 0.5047, 0.6609], ["O", 0.2604, 0.6245, 0.3168], ["O", 0.8934, 0.8521, 0.2392], ["O", 0.7778, 0.4472, 0.8415], ["Y", 0.196, 0.4796, 0.8578], ["O", 0.4479, 0.7689, 0.7753], ["O", 0.5274, 0.1118, 0.5198], ["Si", 0.9771, 0.4772, 0.5078], ["O", 0.197, 0.2899, 0.6161], ["O", 0.6035, 0.0969, 0.242], ["O", 0.8329, 0.6608, 0.3231], ["O", 0.2838, 0.1696, 0.3796], ["O", 0.0788, 0.9492, 0.5991], ["O", 0.495, 0.9629, 0.6791], ["O", 0.4741, 0.4901, 0.1961], ["Y", 0.7844, 0.7389, 0.1218], ["Y", 0.3864, 0.3425, 0.1075], ["O", 0.8152, 0.0281, 0.6417], ["O", 0.5629, 0.3559, 0.8488], ["O", 0.0409, 0.606, 0.7871], ["O", 0.0609, 0.7029, 0.3039], ["Si", 0.1305, 0.5801, 0.3242], ["O", 0.6706, 0.5912, 0.15], ["O", 0.1936, 0.8609, 0.4331], ["O", 0.3874, 0.1005, 0.1493], ["Y", 0.5901, 0.5871, 0.5772], ["Y", 0.15, 0.1123, 0.5094], ["O", 0.9502, 0.6429, 0.1091], ["O", 0.6555, 0.868, 0.7845], ["Y", 0.7611, 0.99, 0.2547], ["O", 0.0563, 0.4929, 0.9941], ["Si", 0.6036, 0.24, 0.2407], ["O", 0.4181, 0.628, 0.5376], ["O", 0.3469, 0.352, 0.7682], ["Si", 0.248, 0.0886, 0.1409], ["O", 0.2901, 0.3821, 0.2879], ["O", 0.9602, 0.8156, 0.457], ["Y", 0.6581, 0.9081, 0.5742], ["O", 0.0629, 0.3439, 0.8081], ["O", 0.489, 0.9574, 0.9139], ["O", 0.0932, 0.2682, 0.3651], ["O", 0.3451, 0.4651, 0.9754], ["O", 0.4191, 0.2169, 0.9455], ["O", 0.0889, 0.4962, 0.2216], ["Si", 0.3044, 0.3823, 0.6343], ["O", 0.7185, 0.3021, 0.289], ["O", 0.6411, 0.8444, 0.2117], ["O", 0.7589, 0.9966, 0.4382], ["O", 0.2662, 0.6506, 0.8437], ["O", 0.6975, 0.7301, 0.6], ["Si", 0.8319, 0.0882, 0.516], ["Y", 0.2269, 0.8217, 0.2509], ["Y", 0.5416, 0.0843, 0.037], ["Y", 0.9082, 0.2529, 0.3406], ["O", 0.5489, 0.8829, 0.4188], ["O", 0.8806, 0.1893, 0.9577], ["Si", 0.086, 0.8409, 0.5143], ["Y", 0.0241, 0.7172, 0.9438], ["O", 0.9224, 0.7802, 0.7158], ["Si", 0.9999, 0.6724, 0.6735], ["O", 0.4838, 0.6876, 0.0673], ["Si", 0.6527, 0.4412, 0.7844], ["O", 0.9707, 0.0007, 0.042], ["O", 0.6496, 0.4134, 0.6482], ["O", 0.0375, 0.1569, 0.679], ["Si", 0.5299, 0.8213, 0.296], ["Y", 0.4369, 0.6195, 0.9083], ["O", 0.4104, 0.8799, 0.2539], ["Si", 0.9317, 0.7564, 0.3327], ["O", 0.8392, 0.7483, 0.9445], ["O", 0.3144, 0.0681, 0.5929], ["O", 0.5691, 0.2704, 0.1104], ["O", 0.5998, 0.5748, 0.7907], ["O", 0.1955, 0.0471, 0.0173], ["O", 0.4041, 0.3763, 0.5404], ["O", 0.1268, 0.8304, 0.0766], ["Y", 0.2989, 0.691, 0.6613], ["O", 0.0733, 0.9019, 0.8774], ["O", 0.0958, 0.522, 0.4463], ["O", 0.9326, 0.5856, 0.5861], ["Y", 0.4362, 0.0627, 0.348], ["Y", 0.4047, 0.5048, 0.3795], ["Si", 0.4505, 0.2743, 0.8259], ["O", 0.7752, 0.2144, 0.4982], ["O", 0.5147, 0.6795, 0.2956], ["O", 0.112, 0.7277, 0.6016], ["Y", 0.9708, 0.9862, 0.7404], ["O", 0.9568, 0.1029, 0.4548], ["O", 0.2014, 0.0039, 0.2377], ["O", 0.6048, 0.4815, 0.4222], ["Y", 0.9134, 0.3652, 0.9339]]}, "structure_after_r2scan": {"lattice_angstrom": [[11.447, -0.031, 0.138], [-0.031, 11.734, 0.126], [0.138, 0.126, 11.628]], "sites_fractional": [["Y", 0.5966, 0.2972, 0.5026], ["O", 0.8865, 0.1314, 0.1944], ["O", 0.5049, 0.2634, 0.3317], ["Y", 0.7534, 0.6985, 0.7912], ["Si", 0.8709, 0.1015, 0.0576], ["Y", 0.749, 0.4944, 0.2868], ["O", 0.8835, 0.4345, 0.1335], ["Si", 0.9964, 0.5177, 0.1201], ["Si", 0.2195, 0.2646, 0.3031], ["O", 0.8862, 0.4345, 0.4077], ["Si", 0.5374, 0.6166, 0.1647], ["O", 0.2134, 0.2232, 0.1647], ["O", 0.4883, 0.1832, 0.7222], ["Si", 0.1041, 0.9532, 0.9997], ["Si", 0.058, 0.2895, 0.6844], ["Si", 0.444, 0.0848, 0.6336], ["O", 0.7486, 0.0282, 0.0582], ["O", 0.9825, 0.3652, 0.5943], ["Si", 0.5114, 0.8867, 0.8051], ["O", 0.2493, 0.5041, 0.6698], ["O", 0.264, 0.6217, 0.3113], ["O", 0.9012, 0.8533, 0.2383], ["O", 0.7663, 0.4756, 0.8384], ["Y", 0.1927, 0.4705, 0.86], ["O", 0.4261, 0.7775, 0.7817], ["O", 0.5216, 0.1116, 0.5172], ["Si", 0.9727, 0.4738, 0.5065], ["O", 0.1904, 0.2943, 0.6186], ["O", 0.6095, 0.0974, 0.2442], ["O", 0.8314, 0.6618, 0.3227], ["O", 0.2836, 0.1657, 0.3796], ["O", 0.0764, 0.9468, 0.5977], ["O", 0.5002, 0.9646, 0.683], ["O", 0.4834, 0.4914, 0.191], ["Y", 0.796, 0.7492, 0.1134], ["Y", 0.395, 0.3435, 0.1056], ["O", 0.8107, 0.0246, 0.6471], ["O", 0.5649, 0.3513, 0.8481], ["O", 0.0267, 0.5982, 0.7837], ["O", 0.0631, 0.7009, 0.3058], ["Si", 0.1316, 0.5782, 0.3236], ["O", 0.6771, 0.6027, 0.1395], ["O", 0.1968, 0.8589, 0.432], ["O", 0.392, 0.0978, 0.1521], ["Y", 0.5923, 0.588, 0.5677], ["Y", 0.1489, 0.1146, 0.5173], ["O", 0.9632, 0.6498, 0.1036], ["O", 0.6468, 0.8477, 0.7896], ["Y", 0.766, 0.9876, 0.2599], ["O", 0.0554, 0.4866, 0.9956], ["Si", 0.6094, 0.2391, 0.2394], ["O", 0.4158, 0.6283, 0.5358], ["O", 0.3442, 0.342, 0.7696], ["Si", 0.2507, 0.0886, 0.1395], ["O", 0.2953, 0.3789, 0.2843], ["O", 0.959, 0.8149, 0.4562], ["Y", 0.6629, 0.8963, 0.5803], ["O", 0.051, 0.3437, 0.8098], ["O", 0.4906, 0.9591, 0.9171], ["O", 0.0943, 0.2701, 0.3659], ["O", 0.3446, 0.4639, 0.9732], ["O", 0.4216, 0.2125, 0.9477], ["O", 0.0873, 0.4971, 0.2223], ["Si", 0.3028, 0.3807, 0.638], ["O", 0.7245, 0.3023, 0.2845], ["O", 0.6457, 0.8463, 0.2107], ["O", 0.7579, 0.997, 0.443], ["O", 0.2405, 0.6514, 0.8565], ["O", 0.7048, 0.7218, 0.606], ["Si", 0.8279, 0.0877, 0.5213], ["Y", 0.2292, 0.8233, 0.2493], ["Y", 0.5479, 0.0823, 0.0383], ["Y", 0.9085, 0.2514, 0.3429], ["O", 0.5585, 0.8662, 0.4255], ["O", 0.869, 0.209, 0.9705], ["Si", 0.0854, 0.8401, 0.5138], ["Y", 0.0474, 0.717, 0.9349], ["O", 0.9201, 0.7784, 0.7085], ["Si", 0.9938, 0.6676, 0.669], ["O", 0.4778, 0.6921, 0.0674], ["Si", 0.6415, 0.4492, 0.7812], ["O", 0.977, 0.015, 0.0187], ["O", 0.6477, 0.4188, 0.6462], ["O", 0.0311, 0.1551, 0.6848], ["Si", 0.5351, 0.8182, 0.2995], ["Y", 0.4211, 0.6277, 0.9126], ["O", 0.4152, 0.8812, 0.2623], ["Si", 0.9324, 0.7555, 0.3331], ["O", 0.852, 0.7531, 0.9366], ["O", 0.3095, 0.0717, 0.6097], ["O", 0.577, 0.2685, 0.1081], ["O", 0.5748, 0.5746, 0.7856], ["O", 0.2048, 0.0511, 0.0135], ["O", 0.4022, 0.3762, 0.5399], ["O", 0.1311, 0.8374, 0.0739], ["Y", 0.2968, 0.6893, 0.661], ["O", 0.0884, 0.9018, 0.8708], ["O", 0.0978, 0.5166, 0.4467], ["O", 0.9283, 0.5833, 0.5806], ["Y", 0.4386, 0.0629, 0.3481], ["Y", 0.4061, 0.5036, 0.3758], ["Si", 0.4521, 0.269, 0.8256], ["O", 0.7702, 0.2124, 0.5021], ["O", 0.5179, 0.6777, 0.2927], ["O", 0.1111, 0.7246, 0.5993], ["Y", 0.9672, 0.9777, 0.7441], ["O", 0.9564, 0.1044, 0.4604], ["O", 0.198, 0.0028, 0.2351], ["O", 0.6038, 0.4786, 0.4173], ["Y", 0.8991, 0.3809, 0.9343]]}, "run_times": ["r²SCAN and HSE06 on the channel's crystal in our DFT code (8 atoms): 8 s on 16 vCPUs (Intel Xeon).", "melt, quench and vibrations of the glass with PET-MAD, 6 runs (110 atoms): 1,613 to 2,934 s each on 4 vCPUs (AMD EPYC).", "r²SCAN relaxation of the glass in our DFT code, 6 runs (110 atoms): 93 to 789 s each on 16 vCPUs (AMD EPYC, Intel Xeon).", "levels of the glass in our DFT code, once with HSE06 and twice with dielectric-dependent PBE0, 6 runs (110 atoms): 239 to 396 s each on 16 vCPUs (AMD EPYC, Intel Xeon).", "melt and quench of the insulator on the channel with PET-MAD, 10 runs (279 atoms): 650 to 1,751 s each on 16 vCPUs (AMD EPYC, Intel Xeon).", "r²SCAN relaxation of the stack in our DFT code, 10 runs (375 atoms): 175 to 555 s each on 16 vCPUs (AMD EPYC, Intel Xeon)."]}